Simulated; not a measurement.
{"formula": "TaB", "space_group": "Cmcm", "property": "surface energy and work function", "of": {"face": "(1 1 0)", "terminations": ["B, with B at 0.37 Å beneath it as cut", "Ta, with Ta at 0.89 Å beneath it as cut"]}, "method": {"name": "r²SCAN on a slab", "program": "dft", "known_error": "In our r²SCAN tests, work functions were 0.2 eV too low on average and up to 0.7 (37 faces of 16 crystals), and five elements' mean surface energies within 21% of measurement; compounds' are untested."}, "notes": ["The surface stress is rough: in our test on one face of a metal, it went from 0.8 to 1.9 N/m with the mesh and the thickness.", "The cut breaks 47.8 Ta–B (2.39 to 2.56 Å) and 27.3 Ta–Ta (2.91 to 3.28 Å) bonds per nm², for the two new faces together.", "The slab's two sides differ, so its energy and stress are their means, and any pair of numbers is in the order of the terminations.", "The slab is bare and stoichiometric. A learned potential (PET-OMat) chose its cut and starting positions, from which r²SCAN relaxed it, with its middle held. A reconstruction may have been missed, and no other thickness was tried.", "The values leave out spin–orbit coupling."], "structure": {"cell": {"a": 3.279, "b": 8.683, "c": 3.155}, "sites": [["Ta", "4c", 0, 0.1455, 0.25], ["B", "4c", 0, 0.44, 0.25]], "relaxed_in": "r²SCAN", "starting_structure": "a measured one from the Crystallography Open Database", "slab": {"atoms": 20, "thickness_A": 15.3, "surface_cell": {"a": 3.16, "b": 4.64, "gamma": 90.0}}}, "values": {"mean_surface_energy_J_per_m2": 4.12, "work_function_eV": [5.4, 4.14], "mean_tensile_surface_stress_averaged_over_directions_N_per_m": 3.1, "outer_atoms_move_out_from_slab_middle_A": [{"B": -0.21}, {"Ta": -0.1}]}, "measured": ["Measured on TaB (Cmcm): work function 2.9 eV.", "Measured on TaB (Cmcm): work function 2.89 eV."], "ground_state": {"method": "r²SCAN", "program": "dft", "energy_above_hull_meV_per_atom": 0, "magnetic_order": "none"}, "run_times": {"this_property": ["The learned potential PET-OMat, first guess at the structure, which DFT may not use (4 atoms): 11 s on 4 vCPUs (AMD EPYC).", "The learned potential PET-OMat, screening and relaxations of candidate slabs, 4 runs (at most 112 atoms): from 20 s (1 face) to 87 s (12 faces) on 16 vCPUs, summing to 2.7 min.", "r²SCAN relaxation in a fixed cell, 4 runs (cell with vacuum): from 17 s (16 atoms, 132 k-points, 4 steps) to 46 s (20 atoms, 96 k-points, 5 steps) on 16 vCPUs (AMD EPYC), summing to 1.9 min.", "r²SCAN single point, 4 runs (cell with vacuum): from 7 s (16 atoms, 306 k-points) to 16 s (20 atoms, 216 k-points) on 16 vCPUs (AMD EPYC), summing to 41 s.", "r²SCAN single point, 3 runs (4 atoms): from 11 s (6,069 k-points) to 20 s (4,752 k-points) on 4 vCPUs (AMD EPYC), summing to 44 s.", "Together these used 89 vCPU-minutes.", "These runs were for 4 cuts of its faces together."]}}